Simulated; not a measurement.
{"fragment": "Ru(cymene)(tmm)", "formula": "RuC14H20", "abbreviations": {"tmm": "trimethylenemethane, C4H6", "cymene": "p-cymene, C10H14"}, "face": "Ru(0001)", "about": "Part of a network of reactions for the thermal atomic layer deposition of Ru on itself. The slab was cut from the crystal at rev-vdW-DF2's lattice (a = 2.711, c = 4.276 Å), and is 6.4 Å thick, with its lowest 50% of atoms held. In rev-vdW-DF2's tests of this slab with Cl, CO and an adatom, a finer k-mesh than the energies' moved an energy of adsorption by up to 0.01 eV (0.5%), a wider cell (where the site was the same) by 0.01 eV (0.6%), and more held layers by 0.07 eV (3.3%), where the percentages are of those energies' mean size.", "method": "Plane-wave PAW DFT. rev-vdW-DF2 made the structures and vibrations, from starts that learned potentials proposed, and r²SCAN+rVV10, optB88-vdW and RPBE are single points on those structures. optB88-vdW is close kin to rev-vdW-DF2, so their agreement shows little, and RPBE has no dispersion, so it binds large fragments too weakly. A star marks what is adsorbed. Each fragment is alone in its cell on a clean face, where a film that grows is crowded and rough. Energies are electronic, with no zero-point energy unless they say so. The slab is Ru100, with its lowest 50 atoms held, in a cell of 1.59 nm² by 27.5 Å, with a dipole correction. Its k-mesh is 2×2 shifted for structures and 3×3 shifted for energies, which are extrapolated from a Gaussian smearing of 0.2 eV. Each energy had a search for lower electronic states. rev-vdW-DF2's also tested for a magnet, and the other methods have spin only where it found one. Free molecules and solids were relaxed in rev-vdW-DF2 too, in cells and meshes of their own, and each method has one cutoff for them and the slab. Atoms count as bonded within 1.22 times the sum of their covalent radii plus 0.1 Å, and hollows of different stacking aren't told apart. Wavenumbers are with the slab held still, so by the reduced mass the stretch of a bond to one of its atoms is too low, by up to about half where that atom is much the lighter.", "search": "The learned potential PET-MAD relaxed 112 starts, which were made by bringing the free molecule down onto the face, so a form that lies behind a barrier isn't among them. It then tried 96 changes to the lowest. Another learned potential relaxed 144 more starts. DFT relaxed 4 of the proposed structures. Its metal stayed off the slab. ", "known_errors": ["Against 9 binding energies of H, O and small molecules on Ru, Rh and Ir, derived from measurements, the mean absolute error was 0.33 eV (29% of the mean size) in rev-vdW-DF2, 0.49 (43%) in r²SCAN+rVV10, 0.33 (29%) in optB88-vdW and 0.29 (25%) in RPBE. In rev-vdW-DF2, all of them were too strong. RPBE's error is mostly that of NH₃ and two alkanes, which it binds too weakly or not at all. In rev-vdW-DF2, 7 differences between them of over 0.2 eV (0.61 on average) were 25% off, and 100% had the right sign. So rev-vdW-DF2 missed our pass mark (0.2 eV and 25%, with differences under 50% off and 85% right in sign). Trends between faces are barely tested. No measured case had a halogen, a precursor or a large ligand, or was on Mo or a compound.", "In all 26 whole reactions that were checked against tabulated enthalpies (of metal halides, carbonyls and RuO₄), all four methods put the way from the gaseous precursor to the film too far uphill, by a mean 1.6 to 1.9 eV a molecule (47% to 57% of the mean size). Their spread doesn't show this error, and how it's shared among the steps is unknown.", "A random 75 early fragments were searched again, about three times as hard and from another seed. In rev-vdW-DF2 that found a state over 0.1 eV lower (3% of a mean formation energy) in 6 of them, by at most 0.8 eV. The larger ones among them had had about 50 to 65 starts on PET-MAD, where later ones have 112."], "adsorption_energy_eV": {"reaction": "Ru(cymene)(tmm)(g) → Ru(cymene)(tmm)*", "rev-vdW-DF2": -1.8, "r²SCAN+rVV10": -2.28, "optB88-vdW": -1.74, "RPBE": 1.04, "range": "3.32 eV, 194% of their mean size (0.54 eV without RPBE)", "signs": "differ, but only by RPBE's"}, "formation_energy_eV": {"reaction": "Ru(solid) + 14 CH4(g) → Ru(cymene)(tmm)* + 18 H2(g)", "rev-vdW-DF2": 12.57, "r²SCAN+rVV10": 13.79, "optB88-vdW": 12.58, "RPBE": 17.42, "range": "4.85 eV, 34% of their mean size (1.22 eV without RPBE)", "signs": "agree"}, "desorption": {"about": "Whole, by detailed balance with an ideal gas, assuming that every collision sticks with no barrier, on 15 sites a nm². It may react sooner. The adsorbate's atoms vibrate harmonically on a rigid slab, with imaginary modes and those under 50 cm⁻¹ raised to that, which understates the entropy of what is loosely bound.", "°C": [200, 300, 400], "rev-vdW-DF2_zero_point_change_on_adsorbing_eV": -0.13, "free_energy_of_adsorption_at_10_Pa_eV": {"rev-vdW-DF2": [-0.45, -0.15, 0.14], "r²SCAN+rVV10": [-0.93, -0.64, -0.35], "optB88-vdW": [-0.39, -0.09, 0.2]}, "log10_rate_constant_per_s": {"rev-vdW-DF2": [-1.1, 2.3, 4.6], "r²SCAN+rVV10": [-6.3, -2.0, 1.0], "optB88-vdW": [-0.5, 2.8, 5.1], "range": [5.8, 4.8, 4.1]}, "unbound_at_this_structure_or_too_weakly_bound_for_a_rate_in": ["RPBE"]}, "in_rev-vdW-DF2": {"bonded": "C to 1 Ru (×3); H to 1 Ru", "bonds_to_the_slab_Å": {"C16–Ru(s)": [2.27], "C19–Ru(s)": [2.3], "H23–Ru(s)": [1.9], "C32–Ru(s)": [2.31]}, "own_bonds_Å": {"Ru1–C2": 2.19, "Ru1–C5": 2.03, "C2–C5": 1.44, "Ru1–C6": 2.17, "C5–C6": 1.44, "Ru1–C9": 2.16, "C5–C9": 1.44, "Ru1–C16": 2.31, "C12–C16": 1.52, "Ru1–C17": 2.28, "C16–C17": 1.46, "Ru1–C19": 2.32, "C17–C19": 1.46, "Ru1–C21": 2.18, "C19–C21": 1.46, "C21–C22": 1.51, "C22–H23": 1.15, "C22–C24": 1.53, "C22–C28": 1.53, "Ru1–C32": 2.32, "C21–C32": 1.46, "Ru1–C34": 2.28, "C16–C34": 1.46, "C32–C34": 1.46}, "bader_charge_e": -0.06, "bader_charges_e": {"Ru1": 0.68, "C2": -0.13, "C5": -0.07, "C6": -0.14, "C9": -0.14, "C12": 0.03, "C16": -0.14, "C17": -0.14, "C19": -0.18, "C21": -0.09, "C22": 0.06, "C24": 0.02, "C28": 0.02, "C32": -0.18, "C34": -0.14}, "work_function_eV": {"clean": 5.29, "with_it": 4.12}, "d_band_centre_of_the_bonded_atoms_when_clean_eV": -1.46, "largest_move_of_a_slab_atom_Å": 0.06, "wavenumbers_cm-1": "36 42 50 76 80 93 108 115 132 154 160 166 190 217 233 236 245 257 301 333 352 361 372 383 387 409 430 438 457 468 478 567 573 636 728 738 748 755 758 767 787 840 849 855 870 886 889 912 916 933 939 948 976 992 1009 1015 1016 1022 1053 1060 1097 1129 1147 1204 1217 1264 1274 1302 1331 1333 1333 1343 1346 1361 1374 1384 1397 1419 1426 1431 1435 1445 1446 1451 1454 2354 2836 2892 2925 2933 2963 2993 2998 3005 3008 3027 3027 3029 3031 3038 3094 3095 3112 3114 3120", "poses_and_their_eV_above_it_on_the_structures_mesh": [["C to 1 Ru (×3); H to 1 Ru", 0.0], ["H to 1 Ru (×2); C to 1 Ru (×3)", 0.15], ["C to 1 Ru (×4)", 0.17], ["C to 1 Ru (×4); H to 1 Ru", 0.24]], "structure_Å": "Ru1 0.00 0.00 4.12; C2 -1.01 0.59 5.97; H3 -1.01 1.67 6.17; H4 -1.95 0.08 6.17; C5 0.22 -0.14 6.13; C6 0.15 -1.50 5.67; H7 -0.77 -2.06 5.84; H8 1.06 -2.10 5.62; C9 1.38 0.58 5.68; H10 1.44 1.66 5.85; H11 2.34 0.06 5.62; C12 2.47 -1.48 2.77; H13 3.39 -0.97 2.41; H14 2.54 -1.54 3.87; H15 2.48 -2.51 2.39; C16 1.23 -0.74 2.31; C17 -0.07 -1.39 2.32; H18 -0.11 -2.47 2.47; C19 -1.34 -0.66 2.34; H20 -2.22 -1.22 2.63; C21 -1.32 0.79 2.57; C22 -2.60 1.55 2.85; H23 -3.11 1.85 1.87; C24 -2.38 2.91 3.52; H25 -3.35 3.40 3.67; H26 -1.77 3.58 2.89; H27 -1.88 2.80 4.49; C28 -3.68 0.73 3.54; H29 -3.35 0.37 4.52; H30 -3.99 -0.14 2.93; H31 -4.58 1.35 3.67; C32 -0.06 1.49 2.34; H33 0.03 2.54 2.63; C34 1.19 0.72 2.31; H35 2.13 1.27 2.47; Ru(s) 1.25 -0.71 0.04; Ru(s) -1.50 -0.72 0.04; Ru(s) -2.87 1.67 -0.01; Ru(s) -0.12 1.68 0.04"}, "run_times": ["a search for a fragment's poses with the learned potential PET-MAD (135 atoms): 1,266 s on 16 vCPUs (AMD EPYC).", "relaxations with a learned potential, and not DFT (135 atoms): 48 s on one shared H100.", "rev-vdW-DF2 relaxation of a slab, 5 runs (100 to 135 atoms): 82 to 2,273 s each on 16 vCPUs (AMD EPYC).", "rev-vdW-DF2 single point on a slab, with a search for lower electronic states, 3 runs (100 to 135 atoms): 43 to 1,806 s each on 16 vCPUs (AMD EPYC).", "r²SCAN+rVV10 single point on a slab, with a search for lower electronic states, 2 runs (100 to 135 atoms): 330 to 665 s each on 16 vCPUs (AMD EPYC).", "optB88-vdW single point on a slab, with a search for lower electronic states, 2 runs (100 to 135 atoms): 94 to 244 s each on 16 vCPUs (AMD EPYC).", "RPBE single point on a slab, with a search for lower electronic states, 2 runs (100 to 135 atoms): 73 to 159 s each on 16 vCPUs (AMD EPYC).", "rev-vdW-DF2 force constants of an adsorbate by finite differences in the DFT code, 6 runs (135 atoms): 1,578 to 2,539 s each on 16 vCPUs (AMD EPYC, Intel Xeon)."]}